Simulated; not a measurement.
{"formula": "TiNi4P2", "space_group": "P4_2/mnm", "property": "electric field gradients and quadrupole couplings", "method": {"name": "r²SCAN", "program": "our DFT code", "known_error": "In our tests on 74 crystals, none a known magnet or with a U, 83 quadrupole couplings lay typically 10% from the measured ones, but small ones can be far off, and in four salts with nearly degenerate d orbitals Fe's Mössbauer splittings were mostly 1.6 to 3 times too large."}, "notes": ["The gradients are for atoms at rest. Vzz is the tensor's principal value of largest size. A coupling is the size of eQVzz/h, for the isotope's tabulated quadrupole moment Q (Stone, IAEA, INDC(NDS)-0833, 2021).", "The gradient at Ni is less sure than the known error says. In our repeats of gradients over 0.3 × 10²¹ V/m² that passed our other checks, our DFT code's and VASP's sizes differed by over a quarter at 17 of 48 sites of Ni and 12 of 44 of Ir, against 4% of all others.", "The gradients are those of the magnetic state, whose order, uneven filling of the orbitals or slight distortion can give a site a gradient or an asymmetry that the structure's symmetry forbids. Where it makes a site's atoms differ, the largest is given. An NQR line leaves out the hyperfine field of that order, which would split it."], "caution": "Some of these results are doubtful; see the notes after them.", "values": {"sites": {"Ti": {"Vzz_1e21_V_per_m2": -2.71, "asymmetry": 0.61, "Vzz_axis": "at right angles to c (towards a neighbouring P)", "isotope": "49Ti", "quadrupole_coupling_size_MHz": 16.2, "highest_NQR_line_MHz": 3.33}, "Ni": {"Vzz_1e21_V_per_m2": -2.78, "asymmetry": 0.54, "isotope": "61Ni", "quadrupole_coupling_size_MHz": 10.9, "highest_NQR_line_MHz": 5.71}, "P": {"Vzz_1e21_V_per_m2": -0.63, "asymmetry": 0.98}}}, "structure": {"cell": {"a": 6.785, "c": 3.506}, "sites": [["Ti", "2a", 0, 0, 0], ["Ni", "8i", 0.1694, 0.581, 0], ["P", "4f", 0.2778, 0.2778, 0]], "relaxed_in": "r²SCAN", "starting_structure": "a calculated one, made by putting other elements into a structure from the Materials Project or the Crystallography Open Database and relaxing it with the learned potential PET-OMat"}, "ground_state": {"method": "r²SCAN", "program": "our DFT code", "energy_above_hull_meV_per_atom": 15, "magnetic_order": "ferromagnetic"}, "notes_on_the_results": {"notes": ["At Ni and P, a coarser mesh of k-points may change the gradient by up to a quarter, or by 0.04 × 10²¹ V/m² where it is small.", "Where the asymmetry is near 1, Vzz's sign and axis say little.", "The remaining notes are on the crystal's structure and ground state.", "DFT often gives a metal weak moments that the real one lacks, so this one's may not be real."]}, "run_times": {"this_property": ["Our DFT code, r²SCAN single point with electric field gradients, 2 runs (14 atoms, spin-polarised): 46 s (576 k-points) and 60 s (1,152 k-points) on 16 vCPUs (AMD EPYC)."]}}